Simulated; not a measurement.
{"formula": "Ca2HgO2Cl2", "space_group": "C2/m", "property": "relaxed structure and formation energy", "method": {"name": "r²SCAN", "program": "dft", "known_error": "On oxides and halides in our tests, it missed measured formation enthalpies by 0.07 eV per atom and volumes by 1% on average. Its competing phases and elements may have used any of our builds. Put on one zero, their energies agreed within 0.13 meV per atom in nine of ten, but about one magnetic run in fifty ended in another state."}, "notes": ["A learned potential took the relaxation's first steps, and DFT finished it. No distortion of lower symmetry was looked for, except any that an order of spins or orbitals brings, so the crystal may be unstable against one.", "The values with spin–orbit coupling rest on a further run, with no atom moved. All the others leave it out.", "The hull is built from a list of measured and predicted phases of these elements, in the same method. Most of those were relaxed by a learned potential and then loosely by DFT, which in a few left the potential's cell as it was.", "The formation energy is relative to fcc Ca, solid Hg, O₂ molecules and Cl₂ molecules.", "Our list of phases has no other structure of this formula, so none was compared.", "The gap in r²SCAN is typically 20 to 30% too narrow, by our tests."], "structure": {"cell": {"a": 12.668, "b": 3.777, "c": 6.739, "beta": 115.73}, "sites": [["Ca", "4i", 0.2344, 0, 0.771], ["Hg", "2a", 0, 0, 0], ["O", "4i", 0.1657, 0, 0.0345], ["Cl", "4i", 0.3842, 0, 0.5602]], "relaxed_in": "r²SCAN", "before_relaxation": {"source": "a calculated one, made by putting other elements into a structure from the Materials Project or the Crystallography Open Database and relaxing it with the learned potential PET-OMat", "space_group": "C2/m", "cell": {"a": 12.862, "b": 3.825, "c": 6.746, "beta": 113.73}, "sites": [["Ca", "4i", 0.2387, 0, 0.7722], ["Hg", "2a", 0, 0, 0], ["O", "4i", 0.1649, 0, 0.0342], ["Cl", "4i", 0.3799, 0, 0.5446]]}}, "values": {"formation_energy_eV_per_atom": -2.305, "energy_above_hull_meV_per_atom": 0, "cohesive_energy_eV_per_atom": 4.15, "band_gap_eV": 3.88, "gap_is_direct": false, "least_direct_gap_eV": 4.05, "density_g_per_cm3": 4.39, "volume_Å3_per_atom": 20.75, "magnetic_order": "none", "formation_energy_with_spin_orbit_eV_per_atom": -2.308, "band_gap_with_spin_orbit_eV": 3.83, "least_direct_gap_with_spin_orbit_eV": 4.04, "dimensions_of_bonding": 3, "is_polar": false, "nearest_neighbours_Å": {"Hg–O": 2.01, "Ca–O": 2.29, "Ca–Cl": 2.81}, "neighbours": {"Ca": "3 O (1 at 2.29 and 2 at 2.33 Å) and 3 Cl (2 at 2.81 and 1 at 2.82 Å) [CaO₃Cl₃ octahedron, angles 81 to 111°]", "Hg": "2 O at 2.01 Å (180° apart)", "O": "1 Hg at 2.01 Å and 3 Ca (1 at 2.29 and 2 at 2.33 Å)", "Cl": "3 Ca (2 at 2.81 and 1 at 2.82 Å)"}, "shortest_distances_of_other_pairs_Å": {"Ca–Ca": 3.49, "Ca–Hg": 3.57, "Hg–Hg": 3.78}, "lowest_mixture_of_other_formulas": [{"formula": "CaHgO2", "space_group": "R-3m", "share_of_atoms": 0.571, "formation_energy_eV_per_atom": -1.921, "structure_is_from": "the Materials Project"}, {"formula": "CaCl2", "space_group": "Pbcn", "share_of_atoms": 0.429, "formation_energy_eV_per_atom": -2.74, "structure_is_from": "the Materials Project"}], "energy_above_that_mixture_meV_per_atom": -33}, "notes_on_the_results": {"notes": ["Through its 3 O and 3 Cl, Ca shares edges with 6 Ca. That count leaves out Hg.", "The relaxed crystal is itself among the listed phases, one from Alexandria.", "No moments survive from a start with parallel spins.", "The band gap is indirect, from the zone-boundary point k = (1, 0, 0) to Γ. The least direct gap lies at Γ. Here k is in the reciprocal axes of the conventional cell."]}, "run_times": {"relaxation_and_ground_state": ["r²SCAN single point, 3 runs (7 atoms): from 6 s (48 k-points) to 18 s (288 k-points) on 4 vCPUs (Intel Xeon), summing to 35 s.", "r²SCAN relaxation (7 atoms, 60 k-points, 5 steps): 10 s on 4 vCPUs (Intel Xeon).", "r²SCAN single point with band energies, 2 runs (7 atoms, 60 k-points): 10 s (bands at 16 k-points) and 12 s (bands at 112 k-points) on 4 vCPUs (Intel Xeon).", "r²SCAN+SOC single point with band energies (7 atoms, 48 k-points, bands at 11 k-points): 17 s on 4 vCPUs (Intel Xeon).", "Together these used 5.6 vCPU-minutes."]}}